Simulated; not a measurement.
{"material": "ZrGe₂ on GaAs(110)", "family": "semiconductors under one contact", "design": {"semiconductor": "GaAs", "face": "(110)", "contact": "ZrGe2"}, "name": "ZrGe₂ on GaAs(110)", "semiconductor": "GaAs", "semiconductor_face": "(110)", "contact": "ZrGe2", "contact_structure": "C49", "contact_space_group": "Cmcm", "spin": "none, so any magnetic order is left out", "terminating_element": null, "segregated_element": null, "method": "Periodic cells of alternating semiconductor and contact, each with two interfaces and its own orientation of the contact, which takes the strain. The learned potential PET-MAD chose each cell's endings and arrangement. Our DFT code then relaxed all but the semiconductor's middle in r²SCAN (PAW, 480 eV). A barrier joins r²SCAN's Fermi level to the bulk's HSE06 band edges through the electrostatic potential in that middle, with spin–orbit coupling in the valence edge. It and the interface energy are means of the cell's two interfaces. The interface energy is against the bulk semiconductor and the strained contact, whose strain energy is the learned potential's, at the chemical potentials given, and against the pure element for any added atoms. A relaxation has settled once its forces are under 0.12 eV/Å and the next step promises under 0.03 eV, or once they are under 0.35 eV/Å and two steps have gained under 0.03 eV.", "check_against_measurements": {"summary": "The calculated electron barriers were compared with 84 published values, for cleanly laid metals and a few silicides on 16 semiconductors, and their difference between two semiconductors under one contact was 0.42 eV off (root mean square), or 0.38 eV without two partly finished cases. Diamond, SiC, GaN and ZnO were then set aside, as their barriers had been 0.6 to 1.2 eV off in separate checks of changing the contact, and on the other eleven it was 0.30 eV off, against 0.58 eV for predicting none, with barriers that were 0.16 eV too low on average, and nearly 0.4 eV on ZnS, ZnTe and CdTe. The difference between two contacts on one III–V crystal was worse than predicting none, and so was that between two nitrides or other such compounds on Si or Ge. On Ge, counting a later comparison, six of the seven contacts that were calculated under 0.35 eV measure 0.49 to 0.60. The ordered alloys, InAs, GaSb, AlSb, AlP, BP, BAs, BeTe, CdSe, the polar faces of CdS, compound contacts on any of these but Si and Ge, hole barriers, interface energies and the effect of changing the face are unchecked.", "properties": {"electron barrier": {"bar": "missed, with an error in a change of 0.42 eV, against a bar of 0.40 and 1.50 for predicting no change, once two partly finished cases are counted", "least_change_taken_as_resolved": "0.45 eV"}}, "failed": {"a barrier's change between two contacts on one III–V crystal": "an error in a change of 0.22 eV, against a bar of 0.40 and 0.17 for predicting no change", "a barrier's change between two nitrides or other such compounds on Si or Ge": "an error in a change of 0.36 eV, against a bar of 0.40 and 0.26 for predicting no change"}}, "notes": ["arsenic's chemical potential is against its layers as r²SCAN relaxed them, which lie much further apart than in grey arsenic", "every interface is clean and at 0 K; the search lets the outer 3 to 4 Å of each crystal mix, which for a reactive metal can take up most or all of the contact, as that may be only 11 Å thick", "the search is short and can miss the lowest arrangement, and the barriers have no image lowering or band bending", "the k-mesh is shifted to leave out the zone's centre, so states at a band's very edge aren't sampled; a negative barrier means that the Fermi level lies in the band, and its size is rough", "VASP supplied the band edges' small steps from the k-mesh to the true extrema, and the spin–orbit shift"], "caution": "Some of these results are doubtful; see the notes after them.", "electron_barrier_eV": 0.3, "hole_barrier_eV": 0.93, "hse06_band_gap_eV": 1.23, "interface_energy_J_per_m2": 0.62, "values_are": "means over the cells", "cells_without_a_result": 0, "barrier_standard_error_eV": 0.15, "barrier_standard_error_is": "from these cells' scatter", "chemical_potentials_against_the_elements_eV": {"Ga": -0.45, "As": -0.45, "Zr": -0.94, "Ge": -0.47}, "cells": [{"contact_face": "(010)", "contact_strains_percent": [5.2, 0.2], "area_angstrom2": 90.9, "formula": "As52Ga52Ge60Zr40", "electron_barrier_eV": 0.09, "hole_barrier_eV": 1.13, "interface_energy_J_per_m2": 0.54, "k_mesh": [4, 2, 1], "largest_force_eV_per_angstrom": 0.032, "relaxation_settled": true, "thickest_mixed_layer_angstrom": 0.1, "contact_atoms": 100, "contact_atoms_over_3.6_angstrom_from_the_semiconductors": 76, "structure_from_the_learned_potential": {"lattice_angstrom": [[8.019, 0.0, 0.0], [0.0, 11.341, 0.0], [3.963, -1.875, 46.955]], "species": ["Zr", "Zr", "Zr", "Zr", "Zr", "Zr", "Ge", "Ge", "Ge", "Ge", "Ge", "Ge", "Ge", "Ge", "Ge", "Ge", "Ge", "Ge", "Zr", "Zr", "Zr", "Zr", "Zr", "Zr", "Zr", "Zr", "Ga", "Ga", "Ga", "Ga", "As", "As", "As", "As", "As", "As", "As", "As", "Ga", "Ga", "Ga", "Ga", "Ga", "Ga", "Ga", "Ga", "As", "As", "As", "As", "Ga", "As", "Ga", "As", "Ga", "As", "Ga", "As", "Ga", "As", "Ga", "As", "Ga", "As", "Ga", "As", "Ga", "As", "Ga", "As", "Ga", "As", "Ga", "As", "Ga", "As", "Ga", "As", "Ga", "As", "Ga", "As", "Ga", "As", "Ga", "As", "Ga", "As", "Ga", "As", "Ga", "As", "Ga", "As", "Ga", "As", "Ga", "As", "Ga", "As", "Ga", "As", "Ga", "As", "Ga", "As", "As", "As", "As", "As", "Ga", "Ga", "Ga", "Ga", "Ga", "Ga", "Ga", "Ga", "As", "As", "As", "As", "As", "As", "As", "As", "Ga", "Ga", "Ga", "Zr", "Zr", "Ga", "Zr", "Zr", "Zr", "Zr", "Zr", "Zr", "Ge", "Ge", "Ge", "Ge", "Ge", "Ge", "Ge", "Ge", "Ge", "Ge", "Ge", "Ge", "Zr", "Zr", "Zr", "Zr", "Zr", "Zr", "Ge", "Ge", "Ge", "Ge", "Ge", "Ge", "Ge", "Ge", "Ge", "Ge", "Ge", "Ge", "Zr", "Zr", "Zr", "Zr", "Zr", "Zr", "Ge", "Ge", "Ge", "Ge", "Ge", "Ge", "Ge", "Ge", "Ge", "Ge", "Ge", "Ge", "Zr", "Zr", "Zr", "Zr", "Zr", "Zr", "Ge", "Ge", "Ge", "Ge", "Ge", "Ge", "Ge", "Ge", "Ge", "Ge", "Ge", "Ge"], "cartesian_positions_angstrom": [[4.204, 8.11, -17.595], [0.194, 8.11, -17.595], [4.187, 0.558, -17.583], [0.177, 0.558, -17.583], [4.186, 4.338, -17.553], [0.176, 4.338, -17.553], [2.177, 2.452, -16.838], [6.187, 2.452, -16.838], [2.19, 9.975, -16.849], [6.199, 9.974, -16.847], [2.191, 6.253, -16.794], [6.2, 6.254, -16.793], [6.178, 0.561, -15.116], [2.169, 0.562, -15.116], [2.169, 4.311, -15.083], [6.179, 4.311, -15.083], [2.196, 8.1, -14.914], [6.206, 8.099, -14.909], [0.17, 10.029, -14.71], [4.18, 10.029, -14.71], [0.184, 6.18, -14.546], [4.193, 6.18, -14.544], [4.162, 2.451, -14.388], [0.152, 2.449, -14.386], [6.106, 11.601, -12.453], [2.09, 11.601, -12.453], [0.982, 7.546, -12.309], [4.98, 7.552, -12.306], [6.111, 3.064, -12.267], [2.101, 3.064, -12.266], [0.096, 4.569, -12.223], [4.106, 4.568, -12.222], [4.071, 9.887, -11.945], [0.062, 9.88, -11.944], [6.006, 7.055, -10.069], [1.997, 7.053, -10.068], [6.106, 1.588, -10.069], [2.096, 1.588, -10.069], [-0.003, 5.638, -9.974], [4.008, 5.636, -9.973], [0.095, 11.41, -9.975], [4.105, 11.412, -9.974], [6.004, 8.494, -8.058], [1.994, 8.495, -8.058], [2.001, 2.859, -7.949], [6.011, 2.859, -7.949], [8.02, 9.926, -8.034], [4.011, 9.926, -8.034], [8.01, 4.23, -8.01], [4.0, 4.229, -8.009], [0.0, 0.0, -6.015], [6.015, 7.088, -6.015], [0.0, 5.671, -6.015], [6.015, 1.418, -6.015], [4.01, 0.0, -6.015], [2.005, 7.088, -6.015], [4.01, 5.671, -6.015], [2.005, 1.418, -6.015], [2.005, 2.835, -4.01], [0.0, 9.924, -4.01], [2.005, 8.506, -4.01], [0.0, 4.253, -4.01], [6.015, 2.835, -4.01], [4.01, 9.924, -4.01], [6.015, 8.506, -4.01], [4.01, 4.253, -4.01], [4.01, 5.671, -2.005], [2.005, 1.418, -2.005], [4.01, 11.341, -2.005], [2.005, 7.088, -2.005], [8.019, 5.671, -2.005], [6.015, 1.418, -2.005], [8.019, 11.341, -2.005], [6.015, 7.088, -2.005], [6.015, 8.506, 0.0], [4.01, 4.253, 0.0], [6.015, 2.835, 0.0], [4.01, 9.924, 0.0], [2.005, 8.506, 0.0], [0.0, 4.253, 0.0], [2.005, 2.835, 0.0], [0.0, 9.924, 0.0], [0.0, 0.0, 2.005], [6.015, 7.088, 2.005], [0.0, 5.671, 2.005], [6.015, 1.418, 2.005], [4.01, 0.0, 2.005], [2.005, 7.088, 2.005], [4.01, 5.671, 2.005], [2.005, 1.418, 2.005], [2.005, 2.835, 4.01], [0.0, 9.924, 4.01], [2.005, 8.506, 4.01], [0.0, 4.253, 4.01], [6.015, 2.835, 4.01], [4.01, 9.924, 4.01], [6.015, 8.506, 4.01], [4.01, 4.253, 4.01], [4.01, 5.671, 6.015], [2.005, 1.418, 6.015], [4.01, 0.0, 6.015], [2.005, 7.088, 6.015], [0.0, 5.671, 6.015], [6.015, 1.418, 6.015], [0.0, 0.0, 6.015], [6.015, 7.088, 6.015], [4.006, 4.193, 7.977], [4.017, 9.939, 8.036], [8.005, 4.266, 8.035], [8.01, 9.929, 8.044], [6.033, 2.863, 7.937], [1.978, 2.869, 7.941], [2.002, 8.524, 8.049], [6.0, 8.492, 8.061], [3.994, 5.61, 9.909], [4.079, 11.451, 9.955], [0.061, 11.352, 10.029], [7.98, 5.691, 10.014], [2.043, 1.578, 10.053], [6.101, 1.585, 10.054], [2.001, 7.024, 10.049], [5.95, 7.066, 10.079], [4.056, 9.96, 11.941], [0.074, 9.787, 11.949], [4.071, 4.518, 12.176], [0.073, 4.601, 12.231], [2.05, 3.048, 12.232], [6.105, 3.047, 12.243], [4.916, 7.648, 12.285], [6.153, 11.599, 12.438], [2.007, 11.596, 12.437], [2.056, 6.942, 12.531], [0.098, 2.466, 14.365], [4.104, 2.488, 14.375], [4.079, 6.205, 14.458], [0.166, 6.182, 14.557], [0.108, 10.026, 14.686], [4.129, 10.047, 14.692], [6.144, 8.091, 14.851], [2.116, 8.166, 15.038], [6.119, 4.346, 15.058], [6.121, 0.574, 15.104], [2.115, 0.574, 15.102], [2.109, 4.309, 15.096], [6.144, 6.277, 16.769], [2.141, 6.252, 16.805], [6.149, 9.975, 16.818], [6.137, 2.476, 16.809], [2.13, 2.459, 16.843], [2.135, 10.024, 16.878], [0.119, 4.352, 17.538], [4.144, 4.356, 17.541], [4.15, 0.575, 17.572], [0.114, 0.575, 17.572], [4.15, 8.124, 17.58], [0.141, 8.125, 17.601], [2.133, 0.566, 19.731], [6.142, 0.562, 19.73], [2.133, 4.351, 19.714], [6.14, 4.353, 19.715], [2.136, 8.128, 19.733], [6.145, 8.128, 19.734], [0.128, 10.02, 19.744], [4.144, 10.015, 19.74], [0.127, 2.465, 19.728], [4.141, 2.464, 19.729], [0.128, 6.232, 19.729], [4.144, 6.238, 19.728], [2.135, 10.023, 21.907], [6.143, 10.022, 21.912], [2.133, 2.466, 21.9], [6.143, 2.465, 21.903], [2.135, 6.236, 21.904], [6.143, 6.237, 21.906], [0.13, 0.573, 22.601], [4.14, 0.574, 22.6], [0.13, 4.35, 22.602], [4.14, 4.35, 22.601], [0.131, 8.129, 22.604], [4.14, 8.13, 22.606], [0.134, 10.024, 24.346], [4.143, 10.025, 24.347], [0.134, 2.461, 24.346], [4.143, 2.461, 24.346], [0.134, 6.238, 24.346], [4.144, 6.238, 24.346], [6.147, 0.574, 25.043], [2.138, 0.574, 25.042], [6.148, 4.346, 25.043], [2.138, 4.346, 25.042], [6.148, 8.13, 25.038], [2.139, 8.131, 25.037], [0.13, 0.573, 27.213], [4.139, 0.573, 27.213], [0.132, 4.345, 27.216], [4.142, 4.345, 27.216], [0.132, 8.127, 27.203], [4.142, 8.127, 27.204], [6.148, 10.015, 27.213], [2.138, 10.015, 27.213], [6.148, 2.461, 27.227], [2.138, 2.461, 27.227], [6.152, 6.238, 27.211], [2.142, 6.238, 27.211]]}, "structure_relaxed_in_r2scan": {"lattice_angstrom": [[8.019, 0.0, 0.0], [0.0, 11.341, 0.0], [3.989, -1.912, 47.014]], "species": ["Zr", "Zr", "Zr", "Zr", "Zr", "Zr", "Ge", "Ge", "Ge", "Ge", "Ge", "Ge", "Ge", "Ge", "Ge", "Ge", "Ge", "Ge", "Zr", "Zr", "Zr", "Zr", "Zr", "Zr", "Zr", "Zr", "Ga", "Ga", "Ga", "Ga", "As", "As", "As", "As", "As", "As", "As", "As", "Ga", "Ga", "Ga", "Ga", "Ga", "Ga", "Ga", "Ga", "As", "As", "As", "As", "Ga", "As", "Ga", "As", "Ga", "As", "Ga", "As", "Ga", "As", "Ga", "As", "Ga", "As", "Ga", "As", "Ga", "As", "Ga", "As", "Ga", "As", "Ga", "As", "Ga", "As", "Ga", "As", "Ga", "As", "Ga", "As", "Ga", "As", "Ga", "As", "Ga", "As", "Ga", "As", "Ga", "As", "Ga", "As", "Ga", "As", "Ga", "As", "Ga", "As", "Ga", "As", "Ga", "As", "Ga", "As", "As", "As", "As", "As", "Ga", "Ga", "Ga", "Ga", "Ga", "Ga", "Ga", "Ga", "As", "As", "As", "As", "As", "As", "As", "As", "Ga", "Ga", "Ga", "Zr", "Zr", "Ga", "Zr", "Zr", "Zr", "Zr", "Zr", "Zr", "Ge", "Ge", "Ge", "Ge", "Ge", "Ge", "Ge", "Ge", "Ge", "Ge", "Ge", "Ge", "Zr", "Zr", "Zr", "Zr", "Zr", "Zr", "Ge", "Ge", "Ge", "Ge", "Ge", "Ge", "Ge", "Ge", "Ge", "Ge", "Ge", "Ge", "Zr", "Zr", "Zr", "Zr", "Zr", "Zr", "Ge", "Ge", "Ge", "Ge", "Ge", "Ge", "Ge", "Ge", "Ge", "Ge", "Ge", "Ge", "Zr", "Zr", "Zr", "Zr", "Zr", "Zr", "Ge", "Ge", "Ge", "Ge", "Ge", "Ge", "Ge", "Ge", "Ge", "Ge", "Ge", "Ge"], "cartesian_positions_angstrom": [[4.151, 8.173, -17.648], [0.141, 8.173, -17.649], [4.148, 0.631, -17.619], [0.138, 0.631, -17.618], [4.15, 4.406, -17.561], [0.139, 4.407, -17.561], [2.139, 2.529, -16.9], [6.149, 2.53, -16.901], [2.146, 10.021, -16.895], [6.155, 10.021, -16.895], [2.152, 6.354, -16.808], [6.162, 6.354, -16.808], [6.142, 0.616, -15.194], [2.132, 0.615, -15.193], [2.136, 4.373, -15.095], [6.146, 4.373, -15.096], [2.171, 8.148, -14.816], [6.181, 8.148, -14.813], [0.131, 10.092, -14.726], [4.142, 10.092, -14.726], [0.155, 6.243, -14.5], [4.165, 6.242, -14.5], [4.131, 2.487, -14.42], [0.121, 2.487, -14.421], [6.086, 11.564, -12.49], [2.077, 11.565, -12.489], [1.065, 7.567, -12.294], [5.073, 7.569, -12.294], [6.071, 3.04, -12.284], [2.061, 3.041, -12.284], [0.053, 4.571, -12.237], [4.063, 4.571, -12.237], [4.05, 9.867, -11.907], [0.042, 9.866, -11.908], [6.014, 7.038, -10.038], [2.005, 7.038, -10.038], [6.097, 1.606, -10.08], [2.087, 1.606, -10.08], [0.005, 5.61, -9.986], [4.015, 5.61, -9.986], [0.081, 11.45, -9.999], [4.092, 11.451, -9.999], [6.001, 8.508, -8.07], [1.991, 8.508, -8.07], [2.005, 2.859, -7.958], [6.015, 2.859, -7.958], [8.018, 9.952, -8.044], [4.008, 9.953, -8.044], [8.016, 4.226, -7.991], [4.006, 4.226, -7.991], [0.0, 0.0, -6.015], [6.015, 7.088, -6.015], [0.0, 5.671, -6.015], [6.015, 1.418, -6.015], [4.01, 0.0, -6.015], [2.005, 7.088, -6.015], [4.01, 5.671, -6.015], [2.005, 1.418, -6.015], [2.005, 2.835, -4.01], [0.0, 9.924, -4.01], [2.005, 8.506, -4.01], [0.0, 4.253, -4.01], [6.015, 2.835, -4.01], [4.01, 9.924, -4.01], [6.015, 8.506, -4.01], [4.01, 4.253, -4.01], [4.01, 5.671, -2.005], [2.005, 1.418, -2.005], [4.01, 11.341, -2.005], [2.005, 7.088, -2.005], [8.019, 5.671, -2.005], [6.015, 1.418, -2.005], [8.019, 11.341, -2.005], [6.015, 7.088, -2.005], [6.015, 8.506, 0.0], [4.01, 4.253, 0.0], [6.015, 2.835, 0.0], [4.01, 9.924, 0.0], [2.005, 8.506, 0.0], [0.0, 4.253, 0.0], [2.005, 2.835, 0.0], [0.0, 9.924, 0.0], [0.0, 0.0, 2.005], [6.015, 7.088, 2.005], [0.0, 5.671, 2.005], [6.015, 1.418, 2.005], [4.01, 0.0, 2.005], [2.005, 7.088, 2.005], [4.01, 5.671, 2.005], [2.005, 1.418, 2.005], [2.005, 2.835, 4.01], [0.0, 9.924, 4.01], [2.005, 8.506, 4.01], [0.0, 4.253, 4.01], [6.015, 2.835, 4.01], [4.01, 9.924, 4.01], [6.015, 8.506, 4.01], [4.01, 4.253, 4.01], [4.01, 5.671, 6.015], [2.005, 1.418, 6.015], [4.01, 0.0, 6.015], [2.005, 7.088, 6.015], [0.0, 5.671, 6.015], [6.015, 1.418, 6.015], [0.0, 0.0, 6.015], [6.015, 7.088, 6.015], [4.009, 4.179, 7.953], [4.018, 9.953, 8.036], [8.012, 4.256, 8.014], [8.018, 9.949, 8.052], [6.039, 2.854, 7.954], [1.979, 2.856, 7.958], [2.004, 8.521, 8.07], [6.006, 8.503, 8.068], [4.005, 5.563, 9.918], [4.086, 11.469, 9.969], [0.066, 11.384, 10.056], [8.009, 5.658, 10.022], [2.065, 1.584, 10.066], [6.1, 1.593, 10.068], [2.025, 7.012, 10.029], [5.969, 7.032, 10.032], [4.047, 9.925, 11.901], [0.069, 9.734, 11.907], [4.082, 4.505, 12.193], [0.067, 4.57, 12.231], [2.05, 3.01, 12.261], [6.099, 2.997, 12.267], [4.918, 7.6, 12.223], [6.147, 11.529, 12.454], [1.994, 11.532, 12.456], [1.998, 7.1, 12.53], [0.095, 2.486, 14.401], [4.122, 2.495, 14.397], [4.091, 6.245, 14.429], [0.158, 6.219, 14.486], [0.1, 10.059, 14.699], [4.131, 10.09, 14.708], [6.146, 8.13, 14.643], [2.125, 8.194, 15.06], [6.12, 4.385, 15.059], [6.125, 0.602, 15.16], [2.108, 0.608, 15.152], [2.113, 4.347, 15.109], [6.13, 6.375, 16.744], [2.127, 6.308, 16.848], [6.133, 9.998, 16.843], [6.13, 2.524, 16.851], [2.118, 2.507, 16.901], [2.124, 10.064, 16.939], [0.101, 4.396, 17.531], [4.136, 4.4, 17.54], [4.147, 0.629, 17.596], [0.095, 0.621, 17.592], [4.117, 8.166, 17.624], [0.134, 8.164, 17.623], [2.126, 0.616, 19.746], [6.133, 0.614, 19.744], [2.125, 4.395, 19.725], [6.131, 4.4, 19.718], [2.126, 8.165, 19.754], [6.135, 8.168, 19.753], [0.114, 10.073, 19.757], [4.132, 10.075, 19.758], [0.116, 2.519, 19.737], [4.13, 2.513, 19.744], [0.112, 6.28, 19.739], [4.132, 6.281, 19.742], [2.124, 10.067, 21.926], [6.135, 10.069, 21.93], [2.123, 2.508, 21.918], [6.134, 2.51, 21.921], [2.123, 6.275, 21.927], [6.133, 6.276, 21.932], [0.12, 0.617, 22.606], [4.129, 0.617, 22.608], [0.119, 4.388, 22.606], [4.128, 4.388, 22.606], [0.119, 8.173, 22.602], [4.129, 8.173, 22.603], [0.12, 10.065, 24.384], [4.13, 10.065, 24.386], [0.12, 2.5, 24.386], [4.129, 2.499, 24.388], [0.12, 6.279, 24.38], [4.13, 6.278, 24.38], [6.135, 0.615, 25.067], [2.126, 0.616, 25.067], [6.135, 4.381, 25.061], [2.125, 4.383, 25.062], [6.134, 8.172, 25.057], [2.125, 8.173, 25.056], [0.122, 0.618, 27.25], [4.132, 0.617, 27.251], [0.122, 4.384, 27.248], [4.13, 4.384, 27.248], [0.12, 8.176, 27.235], [4.131, 8.177, 27.235], [6.135, 10.057, 27.246], [2.126, 10.055, 27.247], [6.136, 2.498, 27.27], [2.127, 2.498, 27.271], [6.138, 6.269, 27.237], [2.128, 6.27, 27.237]]}}, {"contact_face": "(110)", "contact_strains_percent": [2.1, 0.2], "area_angstrom2": 90.9, "formula": "As57Ga53Ge36Zr26", "electron_barrier_eV": 0.72, "hole_barrier_eV": 0.51, "interface_energy_J_per_m2": 0.69, "rough_electron_barriers_at_the_semiconductors_upper_and_lower_faces_from_the_field_in_its_middle_eV": [0.65, 0.79], "k_mesh": [4, 2, 1], "largest_force_eV_per_angstrom": 0.067, "relaxation_settled": true, "thickest_mixed_layer_angstrom": 2.1, "contact_atoms": 62, "contact_atoms_over_3.6_angstrom_from_the_semiconductors": 37, "structure_from_the_learned_potential": {"lattice_angstrom": [[8.019, 0.0, 0.0], [0.0, 11.341, 0.0], [0.657, 2.439, 40.342]], "species": ["Ge", "Ge", "Ge", "Ge", "Ge", "Ge", "Ge", "Ge", "Ge", "Ge", "Ge", "Ge", "Zr", "Zr", "Zr", "Zr", "Zr", "Zr", "Ga", "As", "As", "As", "Ga", "As", "Ga", "Zr", "Zr", "As", "Ga", "As", "Ga", "As", "As", "Ga", "As", "As", "As", "Ga", "Ga", "Ga", "As", "Ga", "Ga", "Ga", "Ga", "Ga", "As", "As", "As", "As", "Ga", "As", "Ga", "As", "Ga", "As", "Ga", "As", "Ga", "As", "Ga", "As", "Ga", "As", "Ga", "As", "Ga", "As", "Ga", "As", "Ga", "As", "Ga", "As", "Ga", "As", "Ga", "As", "Ga", "As", "Ga", "As", "Ga", "As", "Ga", "As", "Ga", "As", "Ga", "As", "Ga", "As", "Ga", "As", "Ga", "As", "Ga", "As", "Ga", "As", "Ga", "As", "Ga", "As", "Ga", "As", "As", "As", "As", "Ga", "As", "Ga", "Ga", "Ga", "Ga", "Ga", "As", "As", "Ga", "As", "Ga", "As", "Ga", "Ga", "As", "Ga", "As", "As", "As", "As", "Zr", "Zr", "Zr", "Zr", "Zr", "Zr", "Ge", "Ge", "Ge", "Ge", "Ge", "Ge", "Ge", "Ge", "Ge", "Ge", "Ge", "Ge", "Zr", "Zr", "Zr", "Zr", "Zr", "Zr", "Ge", "Ge", "Ge", "Ge", "Ge", "Ge", "Ge", "Ge", "Ge", "Ge", "Ge", "Ge", "Zr", "Zr", "Zr", "Zr", "Zr", "Zr"], "cartesian_positions_angstrom": [[1.67, 11.468, -18.392], [1.654, 7.712, -18.318], [1.655, 3.936, -18.306], [6.693, 2.046, -17.697], [6.714, 9.575, -17.627], [6.708, 5.805, -17.543], [4.989, 7.726, -17.179], [4.981, 3.921, -17.148], [5.04, 11.455, -17.159], [2.151, 1.935, -16.51], [2.042, 5.786, -16.48], [2.085, 9.635, -16.459], [7.978, 0.202, -16.15], [7.988, 7.763, -16.028], [7.956, 3.782, -16.016], [4.828, 1.997, -15.204], [4.655, 5.873, -15.176], [4.651, 9.573, -15.105], [2.737, 3.838, -14.948], [2.692, 0.258, -14.564], [2.605, 7.861, -14.404], [7.368, 1.814, -14.002], [7.412, 10.042, -13.995], [6.529, 7.34, -13.773], [6.456, 4.423, -13.586], [1.296, 5.707, -13.616], [1.854, 2.374, -12.851], [3.706, 4.71, -12.385], [4.901, 2.264, -12.315], [4.276, 9.914, -12.127], [2.247, 8.55, -11.929], [0.014, 4.138, -11.787], [0.146, 9.814, -11.747], [6.146, 8.449, -11.624], [2.089, 1.516, -10.212], [5.946, 1.508, -10.134], [2.034, 7.078, -9.974], [4.038, 11.319, -10.058], [3.982, 5.628, -10.06], [0.028, 11.532, -10.05], [6.02, 6.941, -9.808], [0.042, 5.638, -9.901], [2.04, 2.786, -8.067], [5.996, 2.836, -8.046], [1.981, 8.548, -8.001], [6.016, 8.545, -7.969], [8.005, 10.008, -8.055], [3.999, 9.928, -8.03], [4.002, 4.236, -8.043], [0.032, 4.188, -7.958], [0.0, 0.0, -6.015], [6.015, 7.088, -6.015], [0.0, 5.671, -6.015], [6.015, 1.418, -6.015], [4.01, 0.0, -6.015], [2.005, 7.088, -6.015], [4.01, 5.671, -6.015], [2.005, 1.418, -6.015], [2.005, 2.835, -4.01], [0.0, 9.924, -4.01], [2.005, 8.506, -4.01], [0.0, 4.253, -4.01], [6.015, 2.835, -4.01], [4.01, 9.924, -4.01], [6.015, 8.506, -4.01], [4.01, 4.253, -4.01], [4.01, 5.671, -2.005], [2.005, 1.418, -2.005], [4.01, 11.341, -2.005], [2.005, 7.088, -2.005], [8.019, 5.671, -2.005], [6.015, 1.418, -2.005], [8.019, 11.341, -2.005], [6.015, 7.088, -2.005], [6.015, 8.506, 0.0], [4.01, 4.253, 0.0], [6.015, 2.835, 0.0], [4.01, 9.924, 0.0], [2.005, 8.506, 0.0], [0.0, 4.253, 0.0], [2.005, 2.835, 0.0], [0.0, 9.924, 0.0], [0.0, 0.0, 2.005], [6.015, 7.088, 2.005], [0.0, 5.671, 2.005], [6.015, 1.418, 2.005], [4.01, 0.0, 2.005], [2.005, 7.088, 2.005], [4.01, 5.671, 2.005], [2.005, 1.418, 2.005], [2.005, 2.835, 4.01], [0.0, 9.924, 4.01], [2.005, 8.506, 4.01], [0.0, 4.253, 4.01], [6.015, 2.835, 4.01], [4.01, 9.924, 4.01], [6.015, 8.506, 4.01], [4.01, 4.253, 4.01], [4.01, 5.671, 6.015], [2.005, 1.418, 6.015], [4.01, 0.0, 6.015], [2.005, 7.088, 6.015], [0.0, 5.671, 6.015], [6.015, 1.418, 6.015], [0.0, 0.0, 6.015], [6.015, 7.088, 6.015], [4.028, 4.128, 7.879], [4.032, 9.926, 8.034], [0.003, 9.96, 8.032], [1.936, 2.91, 7.946], [7.964, 4.315, 8.126], [2.006, 8.545, 7.958], [6.033, 8.516, 8.046], [6.057, 2.719, 8.146], [4.097, 5.543, 9.766], [4.077, 11.445, 9.954], [2.077, 1.521, 9.901], [2.034, 7.116, 9.979], [0.13, 11.347, 10.139], [5.912, 7.129, 10.156], [-0.009, 5.649, 10.284], [6.089, 1.46, 10.353], [1.316, 9.284, 11.203], [3.863, 7.607, 11.808], [4.281, 4.436, 11.946], [2.608, 2.452, 12.072], [3.459, 10.318, 12.173], [0.047, 4.468, 12.516], [7.998, 0.59, 12.885], [7.911, 8.317, 12.96], [6.015, 2.61, 13.194], [5.882, 6.306, 13.366], [5.871, 10.141, 13.506], [2.568, 4.412, 14.14], [2.578, 0.65, 14.236], [2.601, 8.345, 14.233], [0.493, 6.32, 14.544], [0.444, 2.524, 14.689], [0.447, 10.15, 14.74], [5.548, 0.74, 15.316], [5.599, 4.426, 15.321], [5.543, 8.23, 15.37], [3.848, 6.326, 15.698], [3.835, 2.594, 15.747], [3.872, 10.148, 15.837], [0.913, 4.463, 16.497], [0.922, 8.205, 16.519], [0.906, 0.723, 16.546], [6.759, 2.571, 17.043], [6.787, 6.344, 16.999], [6.777, 10.147, 17.035], [3.541, 4.476, 17.79], [3.54, 8.227, 17.815], [3.534, 0.698, 17.818], [1.382, 2.587, 18.327], [1.384, 6.355, 18.316], [1.374, 10.11, 18.332], [6.49, 4.478, 19.041], [6.476, 8.248, 19.041], [6.471, 0.674, 19.063], [4.781, 2.585, 19.443], [4.78, 6.356, 19.456], [4.761, 10.129, 19.466], [1.854, 4.468, 20.166], [1.856, 8.238, 20.203], [1.841, 0.677, 20.173], [7.709, 2.573, 20.675], [7.72, 6.381, 20.677], [7.71, 10.117, 20.706], [4.477, 4.459, 21.467], [4.464, 8.248, 21.504], [4.462, 0.697, 21.479]]}, "structure_relaxed_in_r2scan": {"lattice_angstrom": [[8.019, 0.0, 0.0], [0.0, 11.341, 0.0], [0.682, 2.435, 40.358]], "species": ["Ge", "Ge", "Ge", "Ge", "Ge", "Ge", "Ge", "Ge", "Ge", "Ge", "Ge", "Ge", "Zr", "Zr", "Zr", "Zr", "Zr", "Zr", "Ga", "As", "As", "As", "Ga", "As", "Ga", "Zr", "Zr", "As", "Ga", "As", "Ga", "As", "As", "Ga", "As", "As", "As", "Ga", "Ga", "Ga", "As", "Ga", "Ga", "Ga", "Ga", "Ga", "As", "As", "As", "As", "Ga", "As", "Ga", "As", "Ga", "As", "Ga", "As", "Ga", "As", "Ga", "As", "Ga", "As", "Ga", "As", "Ga", "As", "Ga", "As", "Ga", "As", "Ga", "As", "Ga", "As", "Ga", "As", "Ga", "As", "Ga", "As", "Ga", "As", "Ga", "As", "Ga", "As", "Ga", "As", "Ga", "As", "Ga", "As", "Ga", "As", "Ga", "As", "Ga", "As", "Ga", "As", "Ga", "As", "Ga", "As", "As", "As", "As", "Ga", "As", "Ga", "Ga", "Ga", "Ga", "Ga", "As", "As", "Ga", "As", "Ga", "As", "Ga", "Ga", "As", "Ga", "As", "As", "As", "As", "Zr", "Zr", "Zr", "Zr", "Zr", "Zr", "Ge", "Ge", "Ge", "Ge", "Ge", "Ge", "Ge", "Ge", "Ge", "Ge", "Ge", "Ge", "Zr", "Zr", "Zr", "Zr", "Zr", "Zr", "Ge", "Ge", "Ge", "Ge", "Ge", "Ge", "Ge", "Ge", "Ge", "Ge", "Ge", "Ge", "Zr", "Zr", "Zr", "Zr", "Zr", "Zr"], "cartesian_positions_angstrom": [[1.634, 11.451, -18.396], [1.637, 7.696, -18.316], [1.611, 3.924, -18.321], [6.671, 2.037, -17.719], [6.671, 9.559, -17.647], [6.692, 5.784, -17.551], [4.958, 7.708, -17.181], [4.932, 3.908, -17.144], [5.004, 11.459, -17.194], [2.1, 1.916, -16.512], [2.042, 5.777, -16.482], [2.053, 9.633, -16.47], [7.898, 0.168, -16.176], [7.945, 7.758, -16.043], [7.916, 3.75, -16.014], [4.827, 1.964, -15.2], [4.664, 5.86, -15.165], [4.605, 9.606, -15.131], [2.729, 3.8, -14.954], [2.673, 0.227, -14.579], [2.61, 7.856, -14.406], [7.363, 1.721, -13.959], [7.301, 10.112, -13.958], [6.65, 7.223, -13.747], [6.446, 4.42, -13.573], [1.32, 5.685, -13.616], [1.831, 2.348, -12.858], [3.689, 4.729, -12.333], [4.882, 2.297, -12.332], [4.32, 9.886, -12.143], [2.281, 8.531, -11.936], [0.031, 4.129, -11.787], [0.172, 9.824, -11.765], [6.192, 8.423, -11.634], [2.105, 1.503, -10.208], [5.96, 1.523, -10.158], [2.044, 7.098, -9.949], [4.066, 11.316, -10.071], [3.985, 5.625, -10.041], [0.031, 11.532, -10.049], [6.033, 6.941, -9.804], [0.065, 5.654, -9.907], [2.044, 2.781, -8.067], [6.004, 2.83, -8.052], [1.98, 8.561, -7.994], [6.027, 8.546, -7.969], [8.007, 10.01, -8.05], [4.007, 9.93, -8.034], [4.006, 4.231, -8.023], [0.038, 4.188, -7.967], [0.0, 0.0, -6.015], [6.015, 7.088, -6.015], [0.0, 5.671, -6.015], [6.015, 1.418, -6.015], [4.01, 0.0, -6.015], [2.005, 7.088, -6.015], [4.01, 5.671, -6.015], [2.005, 1.418, -6.015], [2.005, 2.835, -4.01], [0.0, 9.924, -4.01], [2.005, 8.506, -4.01], [0.0, 4.253, -4.01], [6.015, 2.835, -4.01], [4.01, 9.924, -4.01], [6.015, 8.506, -4.01], [4.01, 4.253, -4.01], [4.01, 5.671, -2.005], [2.005, 1.418, -2.005], [4.01, 11.341, -2.005], [2.005, 7.088, -2.005], [8.019, 5.671, -2.005], [6.015, 1.418, -2.005], [8.019, 11.341, -2.005], [6.015, 7.088, -2.005], [6.015, 8.506, 0.0], [4.01, 4.253, 0.0], [6.015, 2.835, 0.0], [4.01, 9.924, 0.0], [2.005, 8.506, 0.0], [0.0, 4.253, 0.0], [2.005, 2.835, 0.0], [0.0, 9.924, 0.0], [0.0, 0.0, 2.005], [6.015, 7.088, 2.005], [0.0, 5.671, 2.005], [6.015, 1.418, 2.005], [4.01, 0.0, 2.005], [2.005, 7.088, 2.005], [4.01, 5.671, 2.005], [2.005, 1.418, 2.005], [2.005, 2.835, 4.01], [0.0, 9.924, 4.01], [2.005, 8.506, 4.01], [0.0, 4.253, 4.01], [6.015, 2.835, 4.01], [4.01, 9.924, 4.01], [6.015, 8.506, 4.01], [4.01, 4.253, 4.01], [4.01, 5.671, 6.015], [2.005, 1.418, 6.015], [4.01, 0.0, 6.015], [2.005, 7.088, 6.015], [0.0, 5.671, 6.015], [6.015, 1.418, 6.015], [0.0, 0.0, 6.015], [6.015, 7.088, 6.015], [4.036, 4.154, 7.904], [4.017, 9.913, 8.009], [0.002, 9.972, 8.037], [1.945, 2.921, 7.946], [7.966, 4.32, 8.114], [1.988, 8.514, 7.98], [6.035, 8.53, 8.025], [6.062, 2.728, 8.141], [4.073, 5.582, 9.808], [4.086, 11.456, 9.899], [2.091, 1.532, 9.915], [2.04, 7.12, 10.019], [0.14, 11.356, 10.137], [5.917, 7.161, 10.115], [-0.013, 5.665, 10.288], [6.094, 1.465, 10.324], [1.316, 9.292, 11.199], [4.04, 7.83, 11.836], [4.271, 4.437, 11.949], [2.721, 2.44, 12.08], [3.512, 10.337, 12.121], [0.002, 4.461, 12.518], [7.949, 0.553, 12.885], [7.908, 8.296, 12.964], [5.983, 2.565, 13.22], [5.839, 6.274, 13.39], [5.858, 10.098, 13.574], [2.557, 4.379, 14.15], [2.565, 0.637, 14.227], [2.612, 8.323, 14.241], [0.471, 6.304, 14.558], [0.411, 2.536, 14.68], [0.449, 10.139, 14.752], [5.544, 0.723, 15.343], [5.601, 4.399, 15.344], [5.554, 8.192, 15.406], [3.837, 6.302, 15.711], [3.815, 2.568, 15.762], [3.869, 10.124, 15.846], [0.876, 4.432, 16.497], [0.911, 8.19, 16.519], [0.888, 0.71, 16.53], [6.742, 2.549, 17.061], [6.766, 6.317, 17.014], [6.763, 10.122, 17.043], [3.517, 4.45, 17.788], [3.527, 8.206, 17.809], [3.531, 0.679, 17.819], [1.364, 2.563, 18.354], [1.365, 6.347, 18.337], [1.365, 10.101, 18.332], [6.475, 4.453, 19.051], [6.458, 8.228, 19.049], [6.437, 0.653, 19.074], [4.763, 2.567, 19.46], [4.772, 6.341, 19.463], [4.739, 10.105, 19.476], [1.847, 4.45, 20.182], [1.846, 8.226, 20.203], [1.834, 0.66, 20.156], [7.696, 2.548, 20.688], [7.695, 6.363, 20.68], [7.704, 10.102, 20.718], [4.465, 4.447, 21.485], [4.46, 8.228, 21.518], [4.455, 0.673, 21.489]]}}, {"contact_face": "(010)", "contact_strains_percent": [6.3, -0.8], "area_angstrom2": 90.9, "formula": "As56Ga56Ge60Zr40", "electron_barrier_eV": 0.1, "hole_barrier_eV": 1.12, "interface_energy_J_per_m2": 0.54, "k_mesh": [4, 2, 1], "largest_force_eV_per_angstrom": 0.069, "relaxation_settled": true, "thickest_mixed_layer_angstrom": 0.0, "contact_atoms": 100, "contact_atoms_over_3.6_angstrom_from_the_semiconductors": 76, "structure_from_the_learned_potential": {"lattice_angstrom": [[8.019, 0.0, 0.0], [0.0, 11.341, 0.0], [-0.012, -0.941, 48.98]], "species": ["Zr", "Zr", "Zr", "Zr", "Zr", "Zr", "Ge", "Ge", "Ge", "Ge", "Ge", "Ge", "Ge", "Ge", "Ge", "Ge", "Ge", "Ge", "Zr", "Zr", "Zr", "Zr", "Zr", "Zr", "Zr", "Zr", "Ga", "Ga", "Ga", "Ga", "As", "As", "As", "As", "As", "As", "As", "As", "Ga", "Ga", "Ga", "Ga", "Ga", "Ga", "Ga", "Ga", "As", "As", "As", "As", "Ga", "As", "Ga", "As", "Ga", "As", "Ga", "As", "Ga", "As", "Ga", "As", "Ga", "As", "Ga", "As", "Ga", "As", "Ga", "As", "Ga", "As", "Ga", "As", "Ga", "As", "Ga", "As", "Ga", "As", "Ga", "As", "Ga", "As", "Ga", "As", "Ga", "As", "Ga", "As", "Ga", "As", "Ga", "As", "Ga", "As", "Ga", "As", "Ga", "As", "Ga", "As", "Ga", "As", "Ga", "As", "As", "As", "As", "As", "Ga", "Ga", "Ga", "Ga", "Ga", "Ga", "Ga", "Ga", "As", "As", "As", "As", "Ga", "Ga", "Ga", "Ga", "As", "As", "As", "As", "As", "As", "Ga", "Ga", "As", "As", "Ga", "Ga", "Zr", "Zr", "Zr", "Zr", "Zr", "Zr", "Zr", "Zr", "Ge", "Ge", "Ge", "Ge", "Ge", "Ge", "Ge", "Ge", "Ge", "Ge", "Ge", "Ge", "Zr", "Zr", "Zr", "Zr", "Zr", "Zr", "Ge", "Ge", "Ge", "Ge", "Ge", "Ge", "Ge", "Ge", "Ge", "Ge", "Ge", "Ge", "Zr", "Zr", "Zr", "Zr", "Zr", "Zr", "Ge", "Ge", "Ge", "Ge", "Ge", "Ge", "Ge", "Ge", "Ge", "Ge", "Ge", "Ge", "Zr", "Zr", "Zr", "Zr", "Zr", "Zr", "Ge", "Ge", "Ge", "Ge", "Ge", "Ge", "Ge", "Ge", "Ge", "Ge", "Ge", "Ge"], "cartesian_positions_angstrom": [[6.199, 4.3, -17.58], [2.189, 4.3, -17.58], [6.202, 0.526, -17.566], [2.192, 0.525, -17.565], [6.187, 8.086, -17.569], [2.178, 8.086, -17.569], [0.17, 6.218, -16.856], [4.181, 6.218, -16.856], [4.212, 2.394, -16.815], [0.203, 2.394, -16.814], [4.185, 9.963, -16.782], [0.175, 9.963, -16.782], [2.147, 6.226, -15.145], [6.157, 6.226, -15.145], [6.157, 9.958, -15.096], [2.148, 9.958, -15.096], [6.185, 2.41, -14.962], [2.175, 2.409, -14.957], [4.156, 4.351, -14.695], [0.146, 4.351, -14.695], [4.166, 0.498, -14.533], [0.155, 0.498, -14.531], [0.127, 8.091, -14.384], [4.137, 8.09, -14.383], [2.096, 5.925, -12.471], [6.101, 5.925, -12.47], [5.041, 1.881, -12.325], [1.021, 1.885, -12.322], [6.091, 8.737, -12.262], [2.081, 8.736, -12.262], [4.085, 10.237, -12.214], [0.075, 10.236, -12.213], [0.064, 4.215, -11.935], [4.074, 4.21, -11.934], [1.998, 1.384, -10.067], [6.009, 1.383, -10.066], [2.088, 7.253, -10.074], [6.098, 7.253, -10.074], [4.006, 11.308, -9.971], [-0.002, 11.307, -9.97], [4.099, 5.741, -9.973], [0.089, 5.742, -9.971], [1.995, 2.824, -8.057], [6.004, 2.825, -8.057], [2.003, 8.528, -7.955], [6.012, 8.528, -7.955], [4.009, 4.256, -8.033], [8.019, 4.256, -8.032], [4.002, 9.899, -8.006], [8.012, 9.898, -8.006], [0.0, 0.0, -6.015], [6.015, 7.088, -6.015], [0.0, 5.671, -6.015], [6.015, 1.418, -6.015], [4.01, 0.0, -6.015], [2.005, 7.088, -6.015], [4.01, 5.671, -6.015], [2.005, 1.418, -6.015], [2.005, 2.835, -4.01], [0.0, 9.924, -4.01], [2.005, 8.506, -4.01], [0.0, 4.253, -4.01], [6.015, 2.835, -4.01], [4.01, 9.924, -4.01], [6.015, 8.506, -4.01], [4.01, 4.253, -4.01], [4.01, 5.671, -2.005], [2.005, 1.418, -2.005], [4.01, 11.341, -2.005], [2.005, 7.088, -2.005], [8.019, 5.671, -2.005], [6.015, 1.418, -2.005], [8.019, 11.341, -2.005], [6.015, 7.088, -2.005], [6.015, 8.506, 0.0], [4.01, 4.253, 0.0], [6.015, 2.835, 0.0], [4.01, 9.924, 0.0], [2.005, 8.506, 0.0], [0.0, 4.253, 0.0], [2.005, 2.835, 0.0], [0.0, 9.924, 0.0], [0.0, 0.0, 2.005], [6.015, 7.088, 2.005], [0.0, 5.671, 2.005], [6.015, 1.418, 2.005], [4.01, 0.0, 2.005], [2.005, 7.088, 2.005], [4.01, 5.671, 2.005], [2.005, 1.418, 2.005], [2.005, 2.835, 4.01], [0.0, 9.924, 4.01], [2.005, 8.506, 4.01], [0.0, 4.253, 4.01], [6.015, 2.835, 4.01], [4.01, 9.924, 4.01], [6.015, 8.506, 4.01], [4.01, 4.253, 4.01], [4.01, 5.671, 6.015], [2.005, 1.418, 6.015], [4.01, 0.0, 6.015], [2.005, 7.088, 6.015], [0.0, 5.671, 6.015], [6.015, 1.418, 6.015], [0.0, 0.0, 6.015], [6.015, 7.088, 6.015], [4.004, 9.876, 8.006], [8.014, 9.876, 8.006], [0.002, 4.28, 8.063], [4.012, 4.28, 8.063], [2.007, 2.864, 7.989], [6.016, 2.864, 7.989], [2.001, 8.47, 8.014], [6.01, 8.47, 8.014], [4.001, 11.347, 9.93], [8.011, 11.347, 9.93], [3.992, 5.674, 10.106], [8.002, 5.674, 10.106], [6.0, 1.384, 9.976], [1.991, 1.384, 9.977], [1.997, 7.094, 10.058], [6.007, 7.094, 10.057], [6.004, 2.775, 11.957], [1.994, 2.775, 11.957], [6.09, 8.583, 11.992], [2.081, 8.583, 11.992], [3.994, 4.194, 12.074], [8.004, 4.195, 12.075], [0.07, 10.09, 12.071], [4.079, 10.09, 12.071], [6.076, 7.034, 13.94], [2.067, 7.033, 13.94], [4.068, 11.56, 14.246], [0.058, 11.56, 14.246], [2.06, 1.72, 14.211], [6.069, 1.719, 14.211], [3.009, 4.687, 14.319], [7.018, 4.688, 14.319], [0.082, 8.753, 14.472], [4.091, 8.753, 14.472], [2.115, 10.931, 16.378], [6.125, 10.931, 16.379], [6.151, 3.33, 16.535], [2.141, 3.33, 16.535], [6.146, 7.189, 16.701], [2.136, 7.189, 16.701], [4.164, 5.249, 16.963], [0.154, 5.248, 16.962], [0.125, 1.452, 17.093], [4.135, 1.452, 17.093], [0.127, 9.067, 17.146], [4.137, 9.067, 17.146], [6.176, 1.459, 18.782], [2.166, 1.459, 18.782], [6.199, 5.23, 18.815], [2.189, 5.23, 18.815], [2.16, 9.056, 18.86], [6.17, 9.056, 18.861], [4.168, 10.924, 19.57], [0.158, 10.924, 19.57], [4.18, 3.363, 19.568], [0.17, 3.363, 19.568], [0.167, 7.136, 19.583], [4.176, 7.136, 19.583], [6.182, 7.142, 21.723], [6.183, 3.358, 21.724], [6.179, 10.928, 21.74], [2.173, 7.142, 21.723], [2.173, 3.358, 21.724], [2.169, 10.928, 21.74], [4.18, 9.036, 21.758], [4.186, 5.248, 21.752], [4.18, 1.474, 21.748], [0.17, 9.036, 21.758], [0.176, 5.248, 21.752], [0.17, 1.474, 21.748], [6.183, 9.033, 23.923], [6.185, 5.249, 23.921], [6.184, 1.472, 23.923], [2.173, 9.033, 23.923], [2.176, 5.249, 23.921], [2.174, 1.472, 23.923], [4.181, 7.141, 24.637], [4.182, 3.361, 24.643], [4.18, 10.924, 24.645], [0.171, 7.141, 24.637], [0.172, 3.361, 24.643], [0.171, 10.924, 24.645], [6.189, 7.144, 26.334], [6.19, 3.362, 26.342], [6.19, 10.924, 26.341], [2.179, 7.144, 26.334], [2.181, 3.362, 26.342], [2.18, 10.924, 26.341], [4.184, 5.253, 27.059], [4.186, 1.471, 27.063], [4.184, 9.034, 27.06], [0.174, 5.254, 27.059], [0.176, 1.471, 27.063], [0.174, 9.034, 27.06], [6.186, 5.255, 29.222], [6.193, 1.468, 29.227], [6.186, 9.036, 29.23], [2.176, 5.255, 29.222], [2.183, 1.468, 29.227], [2.176, 9.036, 29.23], [4.181, 7.15, 29.239], [4.186, 3.363, 29.256], [4.187, 10.922, 29.255], [0.172, 7.15, 29.239], [0.177, 3.363, 29.256], [0.177, 10.922, 29.255]]}, "structure_relaxed_in_r2scan": {"lattice_angstrom": [[8.019, 0.0, 0.0], [0.0, 11.341, 0.0], [-0.026, -0.954, 49.002]], "species": ["Zr", "Zr", "Zr", "Zr", "Zr", "Zr", "Ge", "Ge", "Ge", "Ge", "Ge", "Ge", "Ge", "Ge", "Ge", "Ge", "Ge", "Ge", "Zr", "Zr", "Zr", "Zr", "Zr", "Zr", "Zr", "Zr", "Ga", "Ga", "Ga", "Ga", "As", "As", "As", "As", "As", "As", "As", "As", "Ga", "Ga", "Ga", "Ga", "Ga", "Ga", "Ga", "Ga", "As", "As", "As", "As", "Ga", "As", "Ga", "As", "Ga", "As", "Ga", "As", "Ga", "As", "Ga", "As", "Ga", "As", "Ga", "As", "Ga", "As", "Ga", "As", "Ga", "As", "Ga", "As", "Ga", "As", "Ga", "As", "Ga", "As", "Ga", "As", "Ga", "As", "Ga", "As", "Ga", "As", "Ga", "As", "Ga", "As", "Ga", "As", "Ga", "As", "Ga", "As", "Ga", "As", "Ga", "As", "Ga", "As", "Ga", "As", "As", "As", "As", "As", "Ga", "Ga", "Ga", "Ga", "Ga", "Ga", "Ga", "Ga", "As", "As", "As", "As", "Ga", "Ga", "Ga", "Ga", "As", "As", "As", "As", "As", "As", "Ga", "Ga", "As", "As", "Ga", "Ga", "Zr", "Zr", "Zr", "Zr", "Zr", "Zr", "Zr", "Zr", "Ge", "Ge", "Ge", "Ge", "Ge", "Ge", "Ge", "Ge", "Ge", "Ge", "Ge", "Ge", "Zr", "Zr", "Zr", "Zr", "Zr", "Zr", "Ge", "Ge", "Ge", "Ge", "Ge", "Ge", "Ge", "Ge", "Ge", "Ge", "Ge", "Ge", "Zr", "Zr", "Zr", "Zr", "Zr", "Zr", "Ge", "Ge", "Ge", "Ge", "Ge", "Ge", "Ge", "Ge", "Ge", "Ge", "Ge", "Ge", "Zr", "Zr", "Zr", "Zr", "Zr", "Zr", "Ge", "Ge", "Ge", "Ge", "Ge", "Ge", "Ge", "Ge", "Ge", "Ge", "Ge", "Ge"], "cartesian_positions_angstrom": [[6.212, 4.329, -17.616], [2.202, 4.329, -17.616], [6.23, 0.547, -17.561], [2.22, 0.547, -17.561], [6.211, 8.113, -17.586], [2.201, 8.113, -17.586], [0.184, 6.219, -16.892], [4.194, 6.219, -16.892], [4.219, 2.424, -16.885], [0.21, 2.424, -16.885], [4.212, 9.973, -16.834], [0.202, 9.973, -16.834], [2.139, 6.219, -15.151], [6.149, 6.219, -15.151], [6.15, 9.993, -15.049], [2.141, 9.993, -15.049], [6.177, 2.417, -14.912], [2.167, 2.416, -14.908], [4.142, 4.365, -14.671], [0.132, 4.366, -14.671], [4.166, 0.514, -14.509], [0.156, 0.514, -14.509], [0.122, 8.094, -14.417], [4.132, 8.094, -14.417], [2.067, 5.876, -12.461], [6.076, 5.876, -12.461], [5.122, 1.915, -12.334], [1.108, 1.916, -12.332], [6.064, 8.694, -12.28], [2.055, 8.694, -12.28], [4.052, 10.214, -12.219], [0.042, 10.214, -12.218], [0.02, 4.168, -11.878], [4.03, 4.166, -11.879], [2.0, 1.372, -10.049], [6.01, 1.372, -10.049], [2.079, 7.252, -10.058], [6.089, 7.252, -10.058], [4.013, 11.286, -9.99], [0.003, 11.285, -9.989], [4.088, 5.762, -9.977], [0.078, 5.762, -9.976], [1.988, 2.831, -8.073], [5.997, 2.831, -8.073], [2.002, 8.53, -7.96], [6.012, 8.53, -7.96], [4.004, 4.269, -8.028], [8.013, 4.269, -8.028], [4.004, 9.9, -7.992], [8.014, 9.9, -7.992], [0.0, 0.0, -6.015], [6.015, 7.088, -6.015], [0.0, 5.671, -6.015], [6.015, 1.418, -6.015], [4.01, 0.0, -6.015], [2.005, 7.088, -6.015], [4.01, 5.671, -6.015], [2.005, 1.418, -6.015], [2.005, 2.835, -4.01], [0.0, 9.924, -4.01], [2.005, 8.506, -4.01], [0.0, 4.253, -4.01], [6.015, 2.835, -4.01], [4.01, 9.924, -4.01], [6.015, 8.506, -4.01], [4.01, 4.253, -4.01], [4.01, 5.671, -2.005], [2.005, 1.418, -2.005], [4.01, 11.341, -2.005], [2.005, 7.088, -2.005], [8.019, 5.671, -2.005], [6.015, 1.418, -2.005], [8.019, 11.341, -2.005], [6.015, 7.088, -2.005], [6.015, 8.506, 0.0], [4.01, 4.253, 0.0], [6.015, 2.835, 0.0], [4.01, 9.924, 0.0], [2.005, 8.506, 0.0], [0.0, 4.253, 0.0], [2.005, 2.835, 0.0], [0.0, 9.924, 0.0], [0.0, 0.0, 2.005], [6.015, 7.088, 2.005], [0.0, 5.671, 2.005], [6.015, 1.418, 2.005], [4.01, 0.0, 2.005], [2.005, 7.088, 2.005], [4.01, 5.671, 2.005], [2.005, 1.418, 2.005], [2.005, 2.835, 4.01], [0.0, 9.924, 4.01], [2.005, 8.506, 4.01], [0.0, 4.253, 4.01], [6.015, 2.835, 4.01], [4.01, 9.924, 4.01], [6.015, 8.506, 4.01], [4.01, 4.253, 4.01], [4.01, 5.671, 6.015], [2.005, 1.418, 6.015], [4.01, 0.0, 6.015], [2.005, 7.088, 6.015], [0.0, 5.671, 6.015], [6.015, 1.418, 6.015], [0.0, 0.0, 6.015], [6.015, 7.088, 6.015], [4.004, 9.879, 7.989], [8.014, 9.879, 7.989], [0.005, 4.288, 8.052], [4.014, 4.288, 8.052], [2.01, 2.867, 8.006], [6.019, 2.867, 8.006], [2.0, 8.473, 8.026], [6.009, 8.473, 8.026], [4.003, 11.348, 9.924], [8.012, 11.348, 9.924], [3.988, 5.677, 10.115], [7.998, 5.677, 10.115], [6.004, 1.384, 9.961], [1.994, 1.384, 9.961], [1.994, 7.109, 10.057], [6.003, 7.109, 10.057], [6.01, 2.751, 11.973], [2.0, 2.751, 11.973], [6.08, 8.615, 11.993], [2.071, 8.615, 11.993], [3.997, 4.18, 12.054], [8.006, 4.18, 12.054], [0.061, 10.102, 12.053], [4.071, 10.102, 12.053], [6.027, 6.995, 13.876], [2.017, 6.995, 13.876], [4.044, 11.525, 14.273], [0.035, 11.525, 14.273], [2.034, 1.703, 14.214], [6.043, 1.703, 14.214], [3.1, 4.735, 14.327], [7.11, 4.735, 14.327], [0.052, 8.707, 14.455], [4.061, 8.707, 14.455], [2.107, 10.926, 16.408], [6.117, 10.926, 16.408], [6.15, 3.349, 16.503], [2.14, 3.349, 16.503], [6.129, 7.199, 16.666], [2.119, 7.199, 16.666], [4.152, 5.251, 16.906], [0.142, 5.251, 16.906], [0.115, 1.485, 17.043], [4.125, 1.485, 17.043], [0.116, 9.052, 17.146], [4.125, 9.052, 17.146], [6.191, 1.465, 18.826], [2.181, 1.465, 18.826], [6.2, 5.256, 18.878], [2.19, 5.256, 18.878], [2.166, 9.05, 18.887], [6.176, 9.05, 18.887], [4.182, 10.945, 19.576], [0.172, 10.945, 19.576], [4.199, 3.38, 19.552], [0.19, 3.38, 19.552], [0.173, 7.159, 19.608], [4.182, 7.159, 19.608], [6.185, 7.143, 21.749], [6.189, 3.374, 21.732], [6.185, 10.937, 21.742], [2.176, 7.143, 21.749], [2.179, 3.374, 21.732], [2.176, 10.937, 21.742], [4.177, 9.039, 21.76], [4.18, 5.251, 21.764], [4.18, 1.48, 21.744], [0.168, 9.039, 21.76], [0.17, 5.251, 21.764], [0.17, 1.48, 21.744], [6.187, 9.043, 23.923], [6.188, 5.249, 23.927], [6.19, 1.477, 23.916], [2.178, 9.043, 23.923], [2.178, 5.249, 23.927], [2.181, 1.477, 23.916], [4.184, 7.15, 24.601], [4.184, 3.364, 24.603], [4.182, 10.927, 24.602], [0.174, 7.15, 24.601], [0.174, 3.364, 24.603], [0.172, 10.927, 24.602], [6.191, 7.148, 26.382], [6.189, 3.362, 26.392], [6.191, 10.93, 26.388], [2.181, 7.148, 26.382], [2.179, 3.362, 26.392], [2.181, 10.93, 26.388], [4.188, 5.26, 27.064], [4.186, 1.468, 27.068], [4.188, 9.038, 27.072], [0.178, 5.26, 27.064], [0.177, 1.468, 27.068], [0.178, 9.038, 27.072], [6.183, 5.254, 29.228], [6.186, 1.467, 29.23], [6.187, 9.037, 29.247], [2.174, 5.254, 29.228], [2.176, 1.467, 29.23], [2.177, 9.037, 29.247], [4.18, 7.154, 29.246], [4.18, 3.359, 29.244], [4.184, 10.933, 29.261], [0.17, 7.154, 29.246], [0.17, 3.359, 29.244], [0.174, 10.933, 29.261]]}}, {"contact_face": "(010)", "contact_strains_percent": [5.8, -0.3], "area_angstrom2": 91.0, "formula": "As56Ga56Ge60Zr40", "electron_barrier_eV": 0.28, "hole_barrier_eV": 0.95, "interface_energy_J_per_m2": 0.7, "rough_electron_barriers_at_the_semiconductors_upper_and_lower_faces_from_the_field_in_its_middle_eV": [0.34, 0.22], "k_mesh": [6, 2, 1], "largest_force_eV_per_angstrom": 0.114, "relaxation_settled": true, "thickest_mixed_layer_angstrom": 0.6, "contact_atoms": 100, "contact_atoms_over_3.6_angstrom_from_the_semiconductors": 75, "structure_from_the_learned_potential": {"lattice_angstrom": [[0.0, 5.671, 0.0], [-16.039, 0.0, 0.0], [-4.389, -1.235, 48.894]], "species": ["Zr", "Zr", "Zr", "Zr", "Zr", "Zr", "Ge", "Ge", "Ge", "Ge", "Ge", "Ge", "Ge", "Ge", "Ge", "Ge", "Ge", "Ge", "Zr", "Zr", "Zr", "Zr", "Zr", "Zr", "Ga", "Ga", "As", "As", "Zr", "Ga", "Zr", "Ga", "As", "As", "Ga", "As", "Ga", "As", "As", "As", "Ga", "Ga", "As", "As", "As", "Ga", "Ga", "As", "Ga", "Ga", "Ga", "Ga", "Ga", "Ga", "As", "As", "As", "As", "Ga", "As", "Ga", "As", "Ga", "As", "Ga", "As", "Ga", "As", "Ga", "As", "Ga", "As", "Ga", "As", "Ga", "As", "Ga", "As", "Ga", "As", "Ga", "As", "Ga", "As", "Ga", "As", "Ga", "As", "Ga", "As", "Ga", "As", "Ga", "As", "Ga", "As", "Ga", "As", "Ga", "As", "Ga", "As", "Ga", "As", "Ga", "As", "Ga", "As", "Ga", "As", "Ga", "As", "Ga", "As", "As", "As", "As", "As", "Ga", "Ga", "Ga", "Ga", "Ga", "Ga", "Ga", "Ga", "As", "As", "As", "As", "As", "As", "As", "Zr", "Ga", "Ga", "Zr", "As", "Ga", "Ga", "Zr", "Zr", "Zr", "Zr", "Zr", "Ge", "Zr", "Ge", "Ge", "Ge", "Ge", "Ge", "Ge", "Ge", "Ge", "Ge", "Ge", "Ge", "Zr", "Zr", "Zr", "Zr", "Zr", "Zr", "Ge", "Ge", "Ge", "Ge", "Ge", "Ge", "Ge", "Ge", "Ge", "Ge", "Ge", "Ge", "Zr", "Zr", "Zr", "Zr", "Zr", "Zr", "Ge", "Ge", "Ge", "Ge", "Ge", "Ge", "Ge", "Ge", "Ge", "Ge", "Ge", "Ge", "Zr", "Zr", "Zr", "Zr", "Zr", "Zr", "Ge", "Ge", "Ge", "Ge", "Ge", "Ge", "Ge", "Ge", "Ge", "Ge", "Ge", "Ge"], "cartesian_positions_angstrom": [[-15.226, 5.043, -19.56], [-7.213, 2.191, -19.526], [-12.53, 2.233, -19.536], [-1.855, 2.192, -19.537], [-9.882, 5.075, -19.518], [-4.546, 4.995, -19.51], [-4.53, 2.17, -18.847], [-15.208, 2.254, -18.825], [-1.868, 4.996, -18.807], [-12.561, 5.035, -18.787], [-7.248, 5.022, -18.679], [-9.84, 2.27, -18.669], [-0.468, 0.725, -17.168], [-11.202, 0.785, -17.101], [-5.82, 0.865, -17.083], [-3.277, 3.536, -17.024], [-13.934, 3.673, -16.974], [-8.608, 3.842, -16.739], [-13.879, 0.857, -16.592], [-0.602, 3.516, -16.517], [-3.083, 0.677, -16.492], [-11.256, 3.6, -16.455], [-5.946, 3.737, -16.431], [-8.478, 1.022, -16.336], [-4.751, 5.714, -14.372], [-0.478, 5.328, -14.397], [-10.209, 1.917, -14.348], [-1.429, 1.907, -14.353], [-3.901, 2.903, -14.329], [-11.584, 5.563, -14.347], [-13.981, 4.005, -14.284], [-7.344, 5.102, -14.256], [-6.5, 1.963, -14.184], [-13.994, 1.069, -13.945], [-10.0, 2.858, -12.123], [-4.047, 4.35, -12.092], [-1.928, 2.831, -12.055], [-12.026, 4.242, -12.073], [-15.993, 4.255, -12.062], [-8.046, 4.367, -12.014], [-6.13, 2.897, -11.923], [-14.001, 2.652, -11.873], [-10.039, 1.447, -10.09], [-1.984, 1.39, -10.076], [-6.011, 1.408, -10.016], [-12.01, 5.635, -10.05], [-16.016, 5.628, -10.032], [-14.021, 1.347, -9.897], [-3.998, 5.689, -9.994], [-8.048, 5.726, -9.997], [-1.999, 2.808, -8.029], [-10.026, 2.818, -8.031], [-6.022, 2.842, -8.009], [-14.022, 2.874, -7.966], [-4.001, 4.233, -8.032], [-8.028, 4.254, -8.035], [-0.011, 4.24, -8.023], [-12.01, 4.256, -8.024], [-12.029, 0.0, -6.015], [-14.034, 1.418, -6.015], [-8.019, 0.0, -6.015], [-10.024, 1.418, -6.015], [-4.01, 0.0, -6.015], [-6.015, 1.418, -6.015], [0.0, 0.0, -6.015], [-2.005, 1.418, -6.015], [-10.024, 2.835, -4.01], [-12.029, 4.253, -4.01], [-6.015, 2.835, -4.01], [-8.019, 4.253, -4.01], [-2.005, 2.835, -4.01], [-4.01, 4.253, -4.01], [-14.034, 2.835, -4.01], [0.0, 4.253, -4.01], [-8.019, 0.0, -2.005], [-10.024, 1.418, -2.005], [-4.01, 0.0, -2.005], [-6.015, 1.418, -2.005], [0.0, 0.0, -2.005], [-2.005, 1.418, -2.005], [-12.029, 0.0, -2.005], [-14.034, 1.418, -2.005], [-6.015, 2.835, 0.0], [-8.019, 4.253, 0.0], [-2.005, 2.835, 0.0], [-4.01, 4.253, 0.0], [-14.034, 2.835, 0.0], [0.0, 4.253, 0.0], [-10.024, 2.835, 0.0], [-12.029, 4.253, 0.0], [-4.01, 0.0, 2.005], [-6.015, 1.418, 2.005], [0.0, 0.0, 2.005], [-2.005, 1.418, 2.005], [-12.029, 0.0, 2.005], [-14.034, 1.418, 2.005], [-8.019, 0.0, 2.005], [-10.024, 1.418, 2.005], [-2.005, 2.835, 4.01], [-4.01, 4.253, 4.01], [-14.034, 2.835, 4.01], [0.0, 4.253, 4.01], [-10.024, 2.835, 4.01], [-12.029, 4.253, 4.01], [-6.015, 2.835, 4.01], [-8.019, 4.253, 4.01], [0.0, 0.0, 6.015], [-2.005, 1.418, 6.015], [-12.029, 0.0, 6.015], [-14.034, 1.418, 6.015], [-8.019, 0.0, 6.015], [-10.024, 1.418, 6.015], [-4.01, 0.0, 6.015], [-6.015, 1.418, 6.015], [-8.021, 4.151, 7.924], [-4.008, 4.17, 7.944], [-12.024, 4.242, 8.016], [-0.002, 4.303, 8.094], [-14.048, 2.88, 8.006], [-10.053, 2.796, 8.037], [-1.967, 2.817, 8.048], [-6.007, 2.759, 8.077], [-8.046, 5.553, 9.825], [-3.981, 5.575, 9.858], [-12.111, 5.664, 9.98], [-16.005, 5.74, 10.128], [-14.007, 1.519, 10.042], [-10.061, 1.404, 10.074], [-2.014, 1.475, 10.122], [-6.034, 1.403, 10.158], [-8.184, 4.013, 11.832], [-3.939, 4.008, 11.864], [-12.135, 4.703, 12.205], [-8.004, 1.248, 12.271], [-10.675, 2.617, 12.263], [-13.281, 2.348, 12.26], [-4.168, 1.278, 12.322], [-16.075, 4.805, 12.354], [-1.386, 2.734, 12.375], [-6.077, 4.819, 12.831], [-14.239, 3.988, 14.33], [-11.568, 0.893, 14.334], [-0.923, 0.883, 14.458], [-8.859, 3.832, 14.49], [-3.633, 3.879, 14.581], [-14.268, 1.143, 14.626], [-6.22, 1.063, 14.847], [-8.92, 0.984, 14.939], [-3.543, 1.028, 14.985], [-11.555, 3.776, 15.055], [-0.925, 3.747, 15.084], [-6.258, 3.846, 15.278], [-12.974, 2.299, 16.624], [-15.558, 5.251, 16.636], [-10.248, 5.224, 16.761], [-2.252, 2.36, 16.808], [-4.864, 5.292, 16.888], [-7.658, 2.397, 16.908], [-10.3, 2.371, 17.516], [-15.603, 2.384, 17.493], [-12.924, 5.178, 17.488], [-2.203, 5.213, 17.551], [-7.603, 5.235, 17.591], [-4.92, 2.442, 17.617], [-0.89, 0.974, 19.683], [-14.266, 3.786, 19.654], [-6.254, 0.98, 19.743], [-3.56, 3.816, 19.73], [-11.611, 0.942, 19.671], [-8.941, 3.801, 19.716], [-3.566, 0.957, 19.738], [-0.886, 3.779, 19.687], [-8.939, 1.007, 19.731], [-6.254, 3.834, 19.756], [-14.267, 0.953, 19.666], [-11.608, 3.805, 19.676], [-2.23, 2.384, 21.886], [-15.599, 5.213, 21.856], [-7.6, 2.393, 21.905], [-4.912, 5.231, 21.91], [-12.938, 2.377, 21.854], [-10.276, 5.219, 21.878], [-2.228, 5.216, 22.597], [-15.597, 2.378, 22.587], [-7.6, 5.227, 22.608], [-4.913, 2.391, 22.606], [-12.938, 5.215, 22.588], [-10.276, 2.385, 22.602], [-0.897, 0.971, 24.303], [-14.27, 3.805, 24.299], [-6.258, 0.97, 24.318], [-3.574, 3.806, 24.314], [-11.606, 0.967, 24.308], [-8.937, 3.803, 24.315], [-0.898, 3.81, 25.022], [-14.271, 0.972, 25.03], [-6.259, 3.803, 25.023], [-3.576, 0.97, 25.016], [-11.607, 3.805, 25.034], [-8.937, 0.964, 25.039], [-15.599, 5.216, 27.204], [-12.936, 2.388, 27.21], [-4.911, 5.218, 27.181], [-2.231, 2.382, 27.174], [-10.273, 5.207, 27.212], [-7.591, 2.383, 27.188], [-2.229, 5.24, 27.195], [-15.596, 2.402, 27.207], [-7.594, 5.209, 27.206], [-4.913, 2.379, 27.186], [-12.936, 5.237, 27.216], [-10.269, 2.389, 27.214]]}, "structure_relaxed_in_r2scan": {"lattice_angstrom": [[0.0, 5.671, 0.0], [-16.039, 0.0, 0.0], [-4.358, -1.214, 48.89]], "species": ["Zr", "Zr", "Zr", "Zr", "Zr", "Zr", "Ge", "Ge", "Ge", "Ge", "Ge", "Ge", "Ge", "Ge", "Ge", "Ge", "Ge", "Ge", "Zr", "Zr", "Zr", "Zr", "Zr", "Zr", "Ga", "Ga", "As", "As", "Zr", "Ga", "Zr", "Ga", "As", "As", "Ga", "As", "Ga", "As", "As", "As", "Ga", "Ga", "As", "As", "As", "Ga", "Ga", "As", "Ga", "Ga", "Ga", "Ga", "Ga", "Ga", "As", "As", "As", "As", "Ga", "As", "Ga", "As", "Ga", "As", "Ga", "As", "Ga", "As", "Ga", "As", "Ga", "As", "Ga", "As", "Ga", "As", "Ga", "As", "Ga", "As", "Ga", "As", "Ga", "As", "Ga", "As", "Ga", "As", "Ga", "As", "Ga", "As", "Ga", "As", "Ga", "As", "Ga", "As", "Ga", "As", "Ga", "As", "Ga", "As", "Ga", "As", "Ga", "As", "Ga", "As", "Ga", "As", "Ga", "As", "As", "As", "As", "As", "Ga", "Ga", "Ga", "Ga", "Ga", "Ga", "Ga", "Ga", "As", "As", "As", "As", "As", "As", "As", "Zr", "Ga", "Ga", "Zr", "As", "Ga", "Ga", "Zr", "Zr", "Zr", "Zr", "Zr", "Ge", "Zr", "Ge", "Ge", "Ge", "Ge", "Ge", "Ge", "Ge", "Ge", "Ge", "Ge", "Ge", "Zr", "Zr", "Zr", "Zr", "Zr", "Zr", "Ge", "Ge", "Ge", "Ge", "Ge", "Ge", "Ge", "Ge", "Ge", "Ge", "Ge", "Ge", "Zr", "Zr", "Zr", "Zr", "Zr", "Zr", "Ge", "Ge", "Ge", "Ge", "Ge", "Ge", "Ge", "Ge", "Ge", "Ge", "Ge", "Ge", "Zr", "Zr", "Zr", "Zr", "Zr", "Zr", "Ge", "Ge", "Ge", "Ge", "Ge", "Ge", "Ge", "Ge", "Ge", "Ge", "Ge", "Ge"], "cartesian_positions_angstrom": [[-15.268, 5.007, -19.56], [-7.227, 2.144, -19.553], [-12.559, 2.233, -19.523], [-1.877, 2.153, -19.545], [-9.929, 5.053, -19.548], [-4.591, 4.959, -19.514], [-4.543, 2.137, -18.86], [-15.224, 2.236, -18.836], [-1.914, 4.96, -18.831], [-12.613, 5.024, -18.81], [-7.342, 4.951, -18.619], [-9.808, 2.318, -18.654], [-0.458, 0.715, -17.171], [-11.199, 0.822, -17.164], [-5.844, 0.804, -17.124], [-3.249, 3.494, -17.063], [-13.928, 3.709, -16.973], [-8.583, 3.976, -16.298], [-13.865, 0.909, -16.564], [-0.599, 3.502, -16.478], [-3.084, 0.633, -16.496], [-11.252, 3.649, -16.45], [-5.919, 3.649, -16.465], [-8.495, 1.12, -16.345], [-4.708, 5.737, -14.35], [-0.665, 5.192, -14.35], [-10.27, 1.947, -14.358], [-1.386, 1.881, -14.305], [-3.819, 2.993, -14.404], [-11.635, 5.611, -14.296], [-14.008, 4.091, -14.318], [-7.232, 5.085, -14.279], [-6.474, 1.959, -14.198], [-14.039, 1.123, -13.931], [-9.988, 2.872, -12.141], [-4.013, 4.299, -12.056], [-1.904, 2.797, -12.028], [-12.01, 4.268, -12.055], [-16.006, 4.261, -12.031], [-8.026, 4.384, -12.05], [-6.107, 2.894, -11.935], [-13.988, 2.678, -11.904], [-10.027, 1.462, -10.088], [-1.988, 1.385, -10.04], [-6.005, 1.404, -10.012], [-12.006, 5.657, -10.046], [-16.012, 5.647, -10.022], [-14.016, 1.376, -9.908], [-3.998, 5.676, -10.001], [-8.038, 5.725, -10.021], [-1.999, 2.819, -8.028], [-10.021, 2.822, -8.039], [-6.021, 2.841, -8.018], [-14.015, 2.875, -7.977], [-4.002, 4.24, -8.02], [-8.026, 4.261, -8.038], [-0.004, 4.245, -8.013], [-12.004, 4.266, -8.018], [-12.029, 0.0, -6.015], [-14.034, 1.418, -6.015], [-8.019, 0.0, -6.015], [-10.024, 1.418, -6.015], [-4.01, 0.0, -6.015], [-6.015, 1.418, -6.015], [0.0, 0.0, -6.015], [-2.005, 1.418, -6.015], [-10.024, 2.835, -4.01], [-12.029, 4.253, -4.01], [-6.015, 2.835, -4.01], [-8.019, 4.253, -4.01], [-2.005, 2.835, -4.01], [-4.01, 4.253, -4.01], [-14.034, 2.835, -4.01], [0.0, 4.253, -4.01], [-8.019, 0.0, -2.005], [-10.024, 1.418, -2.005], [-4.01, 0.0, -2.005], [-6.015, 1.418, -2.005], [0.0, 0.0, -2.005], [-2.005, 1.418, -2.005], [-12.029, 0.0, -2.005], [-14.034, 1.418, -2.005], [-6.015, 2.835, 0.0], [-8.019, 4.253, 0.0], [-2.005, 2.835, 0.0], [-4.01, 4.253, 0.0], [-14.034, 2.835, 0.0], [0.0, 4.253, 0.0], [-10.024, 2.835, 0.0], [-12.029, 4.253, 0.0], [-4.01, 0.0, 2.005], [-6.015, 1.418, 2.005], [0.0, 0.0, 2.005], [-2.005, 1.418, 2.005], [-12.029, 0.0, 2.005], [-14.034, 1.418, 2.005], [-8.019, 0.0, 2.005], [-10.024, 1.418, 2.005], [-2.005, 2.835, 4.01], [-4.01, 4.253, 4.01], [-14.034, 2.835, 4.01], [0.0, 4.253, 4.01], [-10.024, 2.835, 4.01], [-12.029, 4.253, 4.01], [-6.015, 2.835, 4.01], [-8.019, 4.253, 4.01], [0.0, 0.0, 6.015], [-2.005, 1.418, 6.015], [-12.029, 0.0, 6.015], [-14.034, 1.418, 6.015], [-8.019, 0.0, 6.015], [-10.024, 1.418, 6.015], [-4.01, 0.0, 6.015], [-6.015, 1.418, 6.015], [-8.013, 4.156, 7.915], [-4.001, 4.174, 7.936], [-12.022, 4.254, 8.004], [0.004, 4.321, 8.079], [-14.047, 2.889, 8.014], [-10.048, 2.808, 8.029], [-1.953, 2.821, 8.054], [-6.002, 2.751, 8.087], [-8.052, 5.554, 9.829], [-3.965, 5.569, 9.868], [-12.106, 5.685, 9.977], [-15.999, 5.746, 10.139], [-14.005, 1.537, 10.042], [-10.05, 1.421, 10.044], [-2.01, 1.493, 10.115], [-6.037, 1.398, 10.17], [-8.188, 4.04, 11.825], [-3.997, 4.052, 11.871], [-12.152, 4.745, 12.22], [-8.007, 1.274, 12.288], [-10.66, 2.622, 12.256], [-13.23, 2.345, 12.261], [-4.238, 1.282, 12.34], [-16.154, 4.822, 12.36], [-1.256, 2.641, 12.385], [-6.108, 4.793, 12.881], [-14.241, 4.02, 14.329], [-11.556, 0.906, 14.324], [-0.93, 0.846, 14.468], [-8.844, 3.854, 14.483], [-3.601, 3.926, 14.557], [-14.27, 1.181, 14.468], [-6.218, 1.086, 14.837], [-8.908, 1.003, 14.938], [-3.55, 1.057, 14.963], [-11.563, 3.793, 15.07], [-0.907, 3.734, 15.134], [-6.234, 3.858, 15.297], [-13.009, 2.27, 16.594], [-15.539, 5.232, 16.67], [-10.236, 5.203, 16.811], [-2.279, 2.335, 16.828], [-4.862, 5.286, 16.894], [-7.66, 2.395, 16.944], [-10.316, 2.346, 17.514], [-15.612, 2.341, 17.532], [-12.926, 5.161, 17.51], [-2.21, 5.194, 17.578], [-7.614, 5.236, 17.601], [-4.928, 2.398, 17.645], [-0.902, 0.964, 19.715], [-14.275, 3.765, 19.684], [-6.265, 0.967, 19.756], [-3.577, 3.812, 19.749], [-11.619, 0.934, 19.685], [-8.947, 3.786, 19.723], [-3.574, 0.954, 19.753], [-0.893, 3.762, 19.691], [-8.946, 0.978, 19.726], [-6.263, 3.816, 19.753], [-14.271, 0.937, 19.682], [-11.614, 3.787, 19.673], [-2.237, 2.379, 21.896], [-15.606, 5.201, 21.865], [-7.605, 2.38, 21.904], [-4.921, 5.221, 21.919], [-12.939, 2.368, 21.864], [-10.282, 5.204, 21.877], [-2.238, 5.213, 22.558], [-15.605, 2.373, 22.55], [-7.609, 5.211, 22.57], [-4.92, 2.382, 22.57], [-12.945, 5.209, 22.56], [-10.279, 2.369, 22.57], [-0.903, 0.964, 24.334], [-14.276, 3.794, 24.336], [-6.261, 0.962, 24.351], [-3.578, 3.8, 24.35], [-11.606, 0.957, 24.352], [-8.935, 3.789, 24.352], [-0.905, 3.803, 25.031], [-14.276, 0.961, 25.038], [-6.258, 3.799, 25.034], [-3.577, 0.961, 25.03], [-11.608, 3.794, 25.031], [-8.934, 0.951, 25.048], [-15.606, 5.224, 27.21], [-12.939, 2.38, 27.208], [-4.913, 5.217, 27.187], [-2.228, 2.381, 27.18], [-10.278, 5.19, 27.214], [-7.593, 2.37, 27.196], [-2.233, 5.242, 27.192], [-15.599, 2.407, 27.193], [-7.596, 5.186, 27.203], [-4.914, 2.372, 27.186], [-12.936, 5.23, 27.2], [-10.276, 2.387, 27.205]]}}], "notes_on_the_results": {"notes": ["in cell 2 the two interfaces together are rich in the semiconductor's anions, as the search could choose among a face's endings and add atoms; a real contact with fewer to draw on could have another barrier", "the chemical potentials given are in the middle of the range that the two crystals allow; the search could add or remove atoms at those, as if from a reservoir, and the interface energy includes what that gained; had the two crystals been their only source, with pure elements left over, the same cells would give about 1.4 J/m², or less if those elements reacted in turn", "at electron barriers under 0.23 eV the Fermi level is inside r²SCAN's own conduction band, whose electrons may hold the barrier up", "in 1 of its 4 cells the two crystals have mixed, so the interface isn't abrupt: the barrier there is that of the mixed layer found, and not of the contact's own crystal and face, and the interface energy includes the heat of that reaction, as far as this thin cell and short search let it go", "the calculated gap is 0.2 to 0.4 eV narrower than the measured one"]}, "run_times": ["structure search with the learned potential PET-MAD, 6 runs (166 to 212 atoms): 432 to 1,002 s each on 16 vCPUs (AMD EPYC, Intel Xeon).", "r²SCAN relaxation in our DFT code, 3 runs (204 to 212 atoms): 210 to 292 s each on 60 vCPUs (AMD EPYC, Intel Xeon).", "r²SCAN single point in our DFT code (204 atoms): 494 s on 60 vCPUs (AMD EPYC).", "r²SCAN relaxation in our DFT code (172 atoms): 596 s on 16 vCPUs (Intel Xeon).", "r²SCAN single point in our DFT code, 3 runs (172 to 212 atoms): 126 to 251 s each on 60 vCPUs (AMD EPYC)."]}